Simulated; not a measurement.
{"formula": "C19H13N5O2", "space_group": "Cc", "property": "Bader charges", "method": {"name": "r²SCAN+rVV10, with Bader's analysis of the density", "program": "our DFT code", "known_error": "In our tests on over 100 crystals, our DFT code's and VASP's mean charges of an element differed by 0.01 e in the median, and by about 0.3 e at most, in perchlorates, where our DFT code's match a calculation with all the electrons."}, "notes": ["Sites are numbered by element in the order of the structure's list, and are given only where an element's atoms differ by 0.05 e or more.", "A Bader charge is not an oxidation state: in a salt it's usually smaller, and in an alloy it also counts how the atoms share the space.", "Our own script averages the atoms' charges, and gives any maximum of the density on a bond between two like atoms of a non-metal or metalloid to those atoms.", "The remaining notes are on the crystal's structure and ground state.", "In a crystal of molecules, the gap in r²SCAN+rVV10 was typically 35 to 45% narrower than by G₀W₀ in our tests."], "structure": {"cell": {"a": 16.078, "b": 9.653, "c": 12.843, "beta": 127.41}, "sites": [["C", "4a", 0, -0.0034, 0], ["C", "4a", 0.0227, 0.4519, 0.4665], ["C", "4a", 0.0422, 0.3485, 0.13], ["C", "4a", 0.0974, 0.0395, 0.5331], ["C", "4a", 0.0997, 0.1104, 0.4397], ["C", "4a", 0.1223, 0.4978, 0.5684], ["C", "4a", 0.132, 0.3993, 0.1505], ["C", "4a", 0.1918, -0.0014, 0.167], ["C", "4a", 0.2016, 0.1651, 0.9057], ["C", "4a", 0.2109, 0.3083, 0.9189], ["C", "4a", 0.1977, 0.1517, 0.4624], ["C", "4a", 0.2812, 0.0827, 1.0067], ["C", "4a", 0.2989, 0.368, 0.0312], ["C", "4a", 0.3497, 0.1476, 0.5039], ["C", "4a", 0.368, 0.1412, 0.1211], ["C", "4a", 0.3767, 0.2844, 0.1327], ["C", "4a", 0.41, 0.4566, 0.8798], ["C", "4a", 0.4202, 0.3835, 0.795], ["C", "4a", 0.4459, 0.0975, 0.5274], ["H", "4a", 0.0118, 0.3751, 0.3975], ["H", "4a", 0.0461, 0.2702, 0.1932], ["H", "4a", 0.135, 0.1168, 0.8174], ["H", "4a", 0.1501, 0.374, 0.8403], ["H", "4a", 0.1888, 0.4538, 0.5787], ["H", "4a", 0.2074, 0.3569, 0.2296], ["H", "4a", 0.3067, 0.4798, 0.0383], ["H", "4a", 0.333, 0.0501, 0.811], ["H", "4a", 0.3337, 0.4809, 0.8534], ["H", "4a", 0.352, 0.347, 0.7009], ["H", "4a", 0.4277, 0.0745, 0.1995], ["H", "4a", 0.4443, 0.3306, 0.2215], ["H", "4a", 0.4959, 0.4464, 0.5695], ["O", "4a", 0.1905, 0.098, 0.2243], ["O", "4a", 0.2723, 0.0858, 0.7175], ["N", "4a", 0.0126, 0.1471, 0.3224], ["N", "4a", 0.2227, 0.28, 0.4579], ["N", "4a", 0.2759, 0.0638, 0.4922], ["N", "4a", 0.3194, 0.2776, 0.4852], ["N", "4a", 0.436, -0.0003, 0.4459]], "relaxed_in": "r²SCAN+rVV10", "starting_structure": "a measured one from the Crystallography Open Database"}, "values": {"mean_charges_e": {"C": 0.33, "H": 0.13, "O": -1.23, "N": -1.09}, "charges_of_unlike_sites_e": {"C1": -0.02, "C2": 0.52, "C3": -0.01, "C4": -0.02, "C5": 0.6, "C6": -0.03, "C7": -0.02, "C8": 1.7, "C9": -0.01, "C10": -0.02, "C11": 1.08, "C12": 0.33, "C13": -0.03, "C14": 1.06, "C15": -0.01, "C16": -0.02, "C17": -0.02, "C18": 0.55, "C19": 0.55, "H1": 0.09, "H2": 0.15, "H3": 0.06, "H4": 0.06, "H5": 0.09, "H6": 0.11, "H7": 0.09, "H8": 0.63, "H9": 0.09, "H10": 0.09, "H11": 0.06, "H12": 0.05, "H13": 0.12, "N1": -1.27, "N2": -0.74, "N3": -1.35, "N4": -0.74, "N5": -1.32}, "mean_basin_volumes_Å3": {"C": 10.2, "H": 6.1, "O": 16.9, "N": 14.1}}, "ground_state": {"method": "r²SCAN+rVV10", "program": "our DFT code", "energy_above_hull_meV_per_atom": 250, "magnetic_order": "none"}, "notes_on_the_results": {"notes": ["The basins leave out 5% of the cell, where the density is under 0.001 electrons per bohr³.", "The remaining notes are on the crystal's structure and ground state.", "Its volume ends 5% smaller than in the measured structure from which it began. The calculation leaves out thermal and zero-point expansion."]}, "run_times": {"this_property": ["Our DFT code, r²SCAN+rVV10 single point with Bader charges (78 atoms, 48 k-points): 56 s on 16 vCPUs (Intel Xeon)."]}}